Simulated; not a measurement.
{"formula": "BeAs2", "space_group": "C2/c", "property": "point defect", "of": {"defect": "Te on As's site", "site": ["As", "8f", 0.2381, 0.3122, 0.2504]}, "method": {"name": "HSE06 supercell at one k-point, with the atoms held where r²SCAN left them after a search in PBEsol, and corrected for its size", "program": "VASP 6.6.1, with our DFT code for the band gap and the permittivities, and pydefect 0.10.1 for the correction", "known_error": "Twenty donors' levels were 0.13 eV from measured ones on average, but the eight deeper than 0.1 eV were 0.3 off and the worst 1.2."}, "notes": ["Only the nearest neighbours are listed, so longer bonds may be left out.", "A shallow level's depth isn't the hybrid's own, since the model takes its mass and permittivity from the study in r²SCAN."], "caution": "Some of these results are doubtful; see the notes after them.", "values": {"host_band_gap_eV": 1.01, "stable_charges": [1, 0], "transition_levels": [{"charges": "+1/0", "above_valence_band_eV": 0.98, "below_conduction_band_eV": 0.03, "kind": "shallow donor"}]}, "structure": {"cell": {"a": 10.694, "b": 10.692, "c": 8.369, "beta": 108.61}, "sites": [["Be", "8f", 0.0826, 0.1862, 0.0755], ["Be", "8f", 0.17, 0.4389, 0.4242], ["As", "4e", 0, 0.0746, 0.25], ["As", "4e", 0, 0.5503, 0.25], ["As", "8f", 0.0798, 0.3125, 0.5705], ["As", "8f", 0.1691, 0.0627, 0.9273], ["As", "8f", 0.2381, 0.3122, 0.2504]], "relaxed_in": "r²SCAN", "starting_structure": "a guess, made by putting other elements into another crystal's structure, and relaxing or resizing it with learned potentials"}, "ground_state": {"method": "r²SCAN", "program": "our DFT code", "energy_above_hull_meV_per_atom": 0, "magnetic_order": "none"}, "notes_on_the_results": {"notes": ["Charges from +1 to −1 were calculated, in a supercell of 48 atoms whose images lie 9.9 Å apart. There, at one mean-value k-point, away from Γ, VASP relaxed twelve defect structures with PBEsol, and then, with r²SCAN, the best at each charge that the defect held. A relaxation stops, often at its first step in the second functional, once it is predicted to gain under 4 meV more in the first or 8 meV in the second, and that gain is counted. One that runs out of steps may have up to 50 meV left. The size correction (after Kumagai and Oba) uses a static permittivity of 11.5 to 12.0 by axis. Of three sites it is on the one that is lowest at a charge of +1, by 0.01 and 0.07 eV in PBEsol. Its other charges were started only there, and on another site its levels may differ. Of the five sites that As has, only three were calculated.", "VASP then ran HSE06 on two of the defect's structures and on the perfect cell, with the atoms held. Those are the states that were stable in r²SCAN or might become so, and the hybrid hasn't tested any other charge. The valence-band top is the perfect cell's highest level, moved by r²SCAN's step from its k-point to the true top, and the gap of 1.0 eV is HSE06's by our DFT code.", "As the Fermi level rises through the gap, the defect's charge goes from +1 to 0. (+1/0) is shallow: no deeper state of its electron was found, and a hydrogen-like model with a calculated band mass of 0.3 free-electron masses binds it by roughly 0.029 eV. No negative state was found to be stable in the gap.", "Counting from the valence-band top, the study from r²SCAN's energies, in the same gap, has (+1/0) shallow, about 0.029 eV from the conduction-band bottom by a hydrogen-like model.", "At a charge of +1, it has 2 Be at 2.45 Å and 2 As at 2.62 Å, where As had 2 Be at 2.27 Å and 2 As at 2.44 Å.", "In HSE06 some of the charge is in a band at a charge of 0, so that state is left out.", "At a charge of −1 the extra electrons spread widely from each of the search's usual starting structures that settled in PBEsol, whose conduction band lies too low. So four distorted starting structures were relaxed again at a k-point where that band lies 0.59 eV higher. None gave a settled structure with those electrons localised in the gap. A DX centre isn't ruled out.", "These further numbers aren't settled. A state at a charge of 0 isn't counted, since some of the charge is in a band. If it is counted, then by HSE06's own states, at +1 and 0, (+1/0) lies 0.24 eV below the conduction-band bottom. The energy of so spread an electron depends on the cell. At its one k-point, the perfect crystal's lowest empty level lies 0.23 eV above the conduction-band bottom, and the electron gains up to 0.14 eV by exchange with itself.", "The remaining notes are on the crystal's structure and ground state.", "At its size, the gap in r²SCAN is typically 20 to 40% too narrow, by our tests, and can be under half the real one."]}, "run_times": {"this_property": ["Our DFT code, r²SCAN single point (24 atoms, 18 k-points): 17 s on 4 vCPUs (AMD EPYC).", "Our DFT code, HSE06 single point with band energies, 2 runs (24 atoms, 45 k-points): 4.1 min (bands at 2 k-points) and 4.5 min (bands at 1 k-point) on 32 vCPUs (AMD EPYC).", "Our DFT code, r²SCAN single point with band energies (24 atoms, 45 k-points, bands at 4 k-points): 12 s on 16 vCPUs (AMD EPYC).", "Our DFT code, r²SCAN DFPT Γ-point phonons, permittivity and Born charges with their ground state (24 atoms, 100 k-points, further k-points of its own for the field's response): 5.8 min on 16 vCPUs (AMD EPYC).", "pydefect, finite-size charge corrections, 12 runs: 2 s each on 4 vCPUs, summing to 24 s.", "Its runs, timed or not, include those on the perfect crystal, and the semilocal search for the defect's structures."]}}